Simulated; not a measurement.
{"material": "amorphous C₅₄Si₂₈N₁₈ at 2.683 g/cm³", "nominal_atomic_percent": {"C": 54.0, "N": 18.0, "Si": 28.0}, "how_its_cells_were_made": "Learned potentials (NEPs) cooled 6 melts of about 100 atoms (starting temperature 3900 to 4400 K) at 8.6 to 38 K/ps, at the stated density. Of several coolings of each, the amorphous one of lowest energy was annealed by the learned potential PET-MAD. The amorphous ones were 4 from NEP89. VASP, in r²SCAN+rVV10 without spin, then relaxed each glass's atoms at 0 K. Springs hindered gas molecules from forming while it was hot. The density is an input. So fast a quench leaves far more dangling bonds than a real film has, and the composition may really crystallise or unmix.", "caution": "Some of these results are doubtful; see the notes after them.", "cells": 4, "density": {"method": "It's an input.", "g_per_cm3": 2.68}, "pressure": {"method": "The static pressure at that density, in r²SCAN+rVV10 by our DFT code.", "known_error": "It was within 1.5 GPa of VASP's in 19 films. It depends on the quench, and isn't a prediction of a deposited film's stress.", "gpa": -4.0}, "thermal_conductivity": {"method": "Calculated by the harmonic theory of Allen and Feldman, in r²SCAN+rVV10 without spin, by our plane-wave PAW DFT code. That relaxed each cell's atoms again at its volume, to 0.003 eV/Å, and found its force constants by perturbation theory, at 500 eV and the k-point (¼, ¼, ¼). They were interpolated to 4×4×4 wavevectors, with the long-ranged forces of the Born charges. Those forces are left out in cells 1, 2 and 4, where the filled and empty levels at that k-point, which may be a defect's, lie within 0.5 eV, and the levels there are smeared by 0.05 eV. A mode's diffusivity sums its couplings to the others by the heat flux, and we gave that sum's delta function a Gaussian's standard deviation of 2.1 meV, which is four spacings of the lower half of the modes. The modes have Bose–Einstein statistics, and the structure is frozen at every temperature. Anharmonicity, the long free paths of sound waves, any electrons' heat and a film's interfaces are left out.", "known_error": "It failed its check, and can read far too low. For 17 films of silicon nitride, silicon and carbon at room temperature, it gave a median 0.7 of the measured value, and 0.4 to 1.0 for eight in ten. It told them apart no better than one constant does. Hydrogenated silicon came out at a third of the measured value, and a bulk diamond-like carbon at under a tenth. Three carbon films read 0.8 to 1.5 at room temperature, and 0.4 to 0.9 at 100 K.", "numerical_tests": "In tests on ten networks' cells, more k-points moved the value at 300 K by 1% or less, and the Born charges' forces by up to 3%. Twice the atoms raised silicon's by 11%. VASP's force constants, with our own sum, agreed within about 1% in one cell.", "cautions": ["Some of these results are doubtful; see the notes after them."], "at_300_k_w_per_m_k": 1.32, "its_standard_error_over_the_cells": 0.05, "by_cell_at_300_k_w_per_m_k": {"1": 1.32, "2": 1.45, "3": 1.22, "4": 1.29}, "thermal_diffusivity_at_300_k_mm2_per_s": 0.67, "by_temperature_w_per_m_k": {"100 K": 0.47, "150 K": 0.774, "200 K": 1.01, "250 K": 1.19, "300 K": 1.32, "400 K": 1.49, "500 K": 1.59, "600 K": 1.65}, "notes_on_the_results": {"cautions": ["In cells 2 and 4, halving or doubling the Gaussian changes the value at 300 K by 10 to 11%.", "In every cell, halving or doubling the Gaussian changes the value at 100 K by 22 to 26%."]}}, "minimum_thermal_conductivity": {"method": "Cahill and Pohl's formula, for comparison, with the speeds of sound from Voigt's averages of VASP's r²SCAN+rVV10 elastic constants. For those a learned potential proposed how the ions follow a strain.", "known_error": "For 17 films, the value at 300 K was a median 0.75 of the measured one, and 0.55 to 1.5 for eight in ten. It told them apart no better than one constant does.", "longitudinal_and_transverse_speeds_km_per_s": [10.8, 6.45], "at_300_k_w_per_m_k": 1.7, "at_high_temperature_w_per_m_k": 2.8}, "thermodynamics": {"method": "Our harmonic sums over the same r²SCAN+rVV10 modes of our DFT code, at constant volume.", "known_error": "They weren't checked against measurements. They leave out anharmonicity, expansion, the glass transition and the configurational entropy.", "heat_capacity_j_per_g_k": {"100 K": 0.147, "150 K": 0.304, "200 K": 0.463, "250 K": 0.608, "300 K": 0.734, "400 K": 0.931, "500 K": 1.07, "600 K": 1.16}, "vibrational_entropy_at_300_k_j_per_k_and_mole_of_atoms": 8.43, "zero_point_energy_mev_per_atom": 126.0}, "vibrations": {"method": "Our sums over the same harmonic r²SCAN+rVV10 modes and Allen–Feldman diffusivities of our DFT code, with the cells pooled. A participation ratio is 1 where all atoms share a mode's energy equally.", "known_error": "They weren't checked against measurements. In four cells of various glasses, VASP's wavenumbers agreed within about 5 cm⁻¹ (root mean square). So small a cell describes the lowest band poorly, and overstates a localised mode's participation ratio.", "columns": ["per cent of the modes", "their mean diffusivity in mm²/s", "per cent of the conductivity at 300 K", "their mean participation ratio at Γ", "per cent of the infrared intensity at Γ, by the Born charges of cell 3"], "by_wavenumber_per_cm": {"0 to 100": [0.5, 5.193, 7.0, null, 0.0], "100 to 200": [4.6, 1.454, 19.2, 0.39, 0.8], "200 to 300": [9.2, 0.901, 22.0, 0.43, 1.4], "300 to 400": [11.9, 0.737, 21.0, 0.41, 3.2], "400 to 500": [10.7, 0.592, 13.2, 0.44, 5.6], "500 to 600": [9.7, 0.482, 8.1, 0.45, 7.8], "600 to 700": [9.4, 0.333, 4.5, 0.38, 10.2], "700 to 800": [9.4, 0.206, 2.2, 0.27, 20.4], "800 to 900": [10.1, 0.179, 1.6, 0.24, 26.0], "900 to 1000": [7.2, 0.146, 0.7, 0.2, 10.0], "1000 to 1100": [4.1, 0.096, 0.2, 0.14, 5.5], "1100 to 1200": [3.3, 0.075, 0.1, 0.13, 3.6], "1200 to 1300": [2.7, 0.047, 0.0, 0.1, 0.8], "1300 to 1400": [2.2, 0.017, 0.0, 0.08, 2.0], "1400 to 1500": [2.5, 0.015, 0.0, 0.06, 0.6], "1500 to 1600": [1.5, 0.015, 0.0, 0.05, 0.4], "1600 to 1700": [0.8, 0.002, 0.0, 0.03, 1.0], "1700 to 1800": [0.1, 0.001, 0.0, 0.02, 0.0], "2000 to 2100": [0.1, 0.0, 0.0, 0.02, 0.6]}}, "notes_on_the_results": {"caution": ["Some or all of this glass's cells have partly unmixed, into domains about as wide as a cell. So the values can depend on the cell's size, and needn't be a uniform glass's."], "remarks": ["2 of the 6 melts ended with crystallites or stacked layers, and are left out."]}, "run_times": ["r²SCAN+rVV10 relaxation, perturbation theory and Allen–Feldman sums in our DFT code, 3 runs (100 atoms): 435 to 518 s each on 16 vCPUs (AMD EPYC).", "r²SCAN+rVV10 relaxation, perturbation theory with a field and Allen–Feldman sums in our DFT code (100 atoms): 724 s on 16 vCPUs (AMD EPYC)."]}